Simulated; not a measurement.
{"formula": "RbH3Te", "space_group": "Pnnm", "property": "relaxed structure and formation energy", "method": {"name": "r²SCAN", "program": "dft", "known_error": "On compounds other than oxides and halides in our tests, it missed measured formation enthalpies by 0.06 eV per atom and volumes by 1.6% on average. Its competing phases and elements may have used any of our builds. Put on one zero, their energies agreed within 0.13 meV per atom in nine of ten, but about one magnetic run in fifty ended in another state."}, "notes": ["The values with spin–orbit coupling rest on a further run, with no atom moved. All the others leave it out.", "The hull is built from a list of measured and predicted phases of these elements, in the same method. Most of those were relaxed by a learned potential and then loosely by DFT, which in a few left the potential's cell as it was.", "The formation energy leaves out zero-point energy, which matters with so much hydrogen.", "A label such as H1 counts that element's sites, in the structure's order.", "The formation energy is relative to bcc Rb, H₂ molecules and trigonal Te.", "Our list of phases has no other structure of this formula, so none was compared.", "With spin–orbit coupling a gap in r²SCAN is usually too narrow, so it needn't be nearer the real one than the gap without."], "caution": "Some of these results are doubtful; see the notes after them.", "values": {"formation_energy_eV_per_atom": -0.386, "energy_above_hull_meV_per_atom": 24, "cohesive_energy_eV_per_atom": 2.39, "band_gap_eV": 0.84, "gap_is_direct": false, "least_direct_gap_eV": 1.06, "density_g_per_cm3": 3.32, "volume_Å3_per_atom": 21.6, "magnetic_order": "none", "formation_energy_with_spin_orbit_eV_per_atom": -0.384, "band_gap_with_spin_orbit_eV": 0.71, "least_direct_gap_with_spin_orbit_eV": 1.0, "dimensions_of_bonding": 3, "is_polar": false, "nearest_neighbours_Å": {"H–H": 0.75, "Te–Te": 2.8, "Rb–H": 3.0}, "neighbours": {"Rb": "10 H at 3.00 to 3.87 Å and 5 Te (2 at 3.84 and 3 at 3.85 Å) [1 more Te at 4.09 Å]", "H1": "1 H at 0.75 Å", "H2": "1 H at 0.75 Å and 3 Rb (2 at 3.00 and 1 at 3.12 Å)", "H3": "1 H at 0.75 Å and 4 Rb (1 at 3.12, 2 at 3.24 and 1 at 3.57 Å)", "Te": "1 Te at 2.80 Å and 5 Rb (2 at 3.84 and 3 at 3.85 Å)"}, "lowest_mixture_of_other_formulas": [{"formula": "H2", "share_of_atoms": 0.6}, {"formula": "Rb2Te2", "space_group": "P-62m", "share_of_atoms": 0.4, "formation_energy_eV_per_atom": -1.024, "structure_is_from": "the Materials Project"}], "energy_above_that_mixture_meV_per_atom": 24}, "structure": {"cell": {"a": 6.696, "b": 11.071, "c": 5.827}, "sites": [["Rb", "4g", 0.0167, 0.3121, 0], ["H", "4e", 0, 0, 0.4357], ["H", "4g", 0.4367, 0.7527, 0], ["H", "4g", 0.4495, 0.6853, 0], ["Te", "4g", 0.2912, 0.007, 0]], "relaxed_in": "r²SCAN", "before_relaxation": {"source": "a calculated one from the Alexandria database", "space_group": "P2_1/c", "cell": {"a": 5.893, "b": 11.188, "c": 8.593, "beta": 133.26}, "sites": [["Rb", "4e", 0.068, 0.1717, 0.0694], ["H", "4e", 0.4288, 0.6887, 0.9133], ["H", "4e", 0.4298, 0.7436, 0.4226], ["H", "4e", 0.434, 0.5005, 0.9988], ["Te", "4e", 0.2731, 0.0218, 0.7745]]}}, "notes_on_the_results": {"notes": ["DFT reaches this structure both by itself and after a learned potential has taken the relaxation's first steps. No distortion of lower symmetry was looked for, except any that an order of spins or orbitals brings, so the crystal may be unstable against one.", "The crystal's relaxation began in space group P2_1/c with 20 atoms in the primitive cell, and ended within 0.03 Å of the higher symmetry of space group Pnnm.", "No moments survive from a start with parallel spins.", "The band gap is indirect, from Γ to the zone-boundary point k = (0.5, 0, 0.5). The least direct gap lies at the zone-boundary point k = (0.5, 0.5, 0.5). Here k is in the reciprocal axes of the conventional cell.", "Without spin–orbit coupling, a narrow gap in r²SCAN of a compound of Sb, Te, Hg or Tl can be too wide as well as too narrow."]}, "run_times": {"relaxation_and_ground_state": ["The learned potential PET-MAD, first guess at the structure, which DFT may not use (20 atoms): 37 s on 4 vCPUs (AMD EPYC).", "r²SCAN single point, 3 runs (20 atoms): from 19 s (36 k-points) to 26 s (24 k-points, spin-polarised) on 4 vCPUs (Intel Xeon), summing to 66 s.", "r²SCAN relaxation, 5 runs (20 atoms): from 4 s (48 k-points, 2 steps) to 36 s (48 k-points, 13 steps) on 16 vCPUs, summing to 67 s.", "r²SCAN single point with band energies, 3 runs (20 atoms, 60 k-points): from 5 s (bands at 41 k-points) to 20 s (bands at 123 k-points) on 16 vCPUs, summing to 35 s.", "r²SCAN+SOC single point with band energies, 2 runs (20 atoms, 36 k-points): 7 s (bands at 13 k-points) and 20 s (with a search for the band edges over many further k-points) on 16 vCPUs.", "Together these used 41 vCPU-minutes."]}}